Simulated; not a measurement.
{"formula": "Ba3Rh2H12", "space_group": "P-3m1", "property": "relaxed structure and formation energy", "method": {"name": "r²SCAN", "program": "dft", "known_error": "On compounds other than oxides and halides in our tests, it missed measured formation enthalpies by 0.06 eV per atom and volumes by 1.6% on average. Its competing phases and elements may have used any of our builds. Put on one zero, their energies agreed within 0.13 meV per atom in nine of ten, but about one magnetic run in fifty ended in another state."}, "notes": ["A learned potential took the relaxation's first steps, and DFT finished it. No distortion of lower symmetry was looked for, except any that an order of spins or orbitals brings, so the crystal may be unstable against one.", "The hull is built from a list of measured and predicted phases of these elements, in the same method. Most of those were relaxed by a learned potential and then loosely by DFT, which in a few left the potential's cell as it was.", "In our tests the cohesive energies of 22 transition metals missed by 0.4 eV per atom on average, and a compound carries its elements' errors in proportion.", "The formation energy leaves out zero-point energy, which matters with so much hydrogen.", "A label such as Ba1 counts that element's sites, in the structure's order.", "The formation energy is relative to bcc Ba, fcc Rh and H₂ molecules.", "Our list of phases has no other structure of this formula, so none was compared.", "The gap in r²SCAN is typically 20 to 30% too narrow, by our tests."], "structure": {"cell": {"a": 5.466, "c": 8.887}, "sites": [["Ba", "1a", 0, 0, 0], ["Ba", "2d", "1/3", "2/3", 0.3598], ["Rh", "2d", "1/3", "2/3", 0.7593], ["H", "6i", 0.1872, 0.8128, 0.6528], ["H", "6i", 0.4723, 0.5277, 0.8703]], "relaxed_in": "r²SCAN", "before_relaxation": {"source": "a guess, made by putting other elements into another crystal's structure, and relaxing or resizing it with learned potentials", "space_group": "P-3m1", "cell": {"a": 5.493, "c": 8.865}, "sites": [["Ba", "1a", 0, 0, 0], ["Ba", "2d", "1/3", "2/3", 0.3529], ["Rh", "2d", "1/3", "2/3", 0.7597], ["H", "6i", 0.1876, 0.8124, 0.652], ["H", "6i", 0.4703, 0.5297, 0.8734]]}}, "values": {"formation_energy_eV_per_atom": -0.603, "energy_above_hull_meV_per_atom": 0, "cohesive_energy_eV_per_atom": 3.25, "band_gap_eV": 3.27, "gap_is_direct": false, "least_direct_gap_eV": 3.38, "density_g_per_cm3": 4.55, "volume_Å3_per_atom": 13.53, "magnetic_order": "none", "dimensions_of_bonding": 3, "is_polar": false, "nearest_neighbours_Å": {"Rh–H": 1.64, "Ba–H": 2.74}, "neighbours": {"Ba1": "18 H (12 at 2.98 and 6 at 3.56 Å)", "Ba2": "12 H (6 at 2.74, 3 at 2.75 and 3 at 2.95 Å) [distorted BaH₁₂ cuboctahedron]", "Rh": "6 H (3 at 1.64 and 3 at 1.68 Å) [RhH₆ octahedron]", "H1": "1 Rh at 1.68 Å and 4 Ba (2 at 2.74, 1 at 2.95 and 1 at 3.56 Å)", "H2": "1 Rh at 1.64 Å and 3 Ba (1 at 2.75 and 2 at 2.98 Å)"}, "shortest_distances_of_other_pairs_Å": {"Ba–Rh": 3.33}, "lowest_mixture_of_other_formulas": [{"formula": "Ba2RhH6", "space_group": "Fm-3m", "share_of_atoms": 0.529, "formation_energy_eV_per_atom": -0.648, "structure_is_from": "Alexandria"}, {"formula": "BaRhH5", "space_group": "Pna2_1", "share_of_atoms": 0.412, "formation_energy_eV_per_atom": -0.532, "structure_is_by_analogy": true}, {"formula": "H2", "share_of_atoms": 0.059}], "energy_above_that_mixture_meV_per_atom": -40}, "notes_on_the_results": {"notes": ["Through its 18 H, Ba1 shares faces with 6 Ba and 6 Rh, edges with 6 Ba, and corners with 6 Ba. Through its 12 H, Ba2 shares faces with 6 Ba and 4 Rh, and corners with 9 Ba. Through its 6 H, Rh shares faces with 7 Ba.", "The relaxed crystal is itself among the listed phases, one built by analogy with a form of Ba₃Ir₂H₁₂.", "No moments survive from a start with parallel spins.", "The band gap is indirect, from L to M. The least direct gap lies at M."]}, "run_times": {"relaxation_and_ground_state": ["The learned potential PET-MAD, first guess at the structure, which DFT may not use (17 atoms): 24 s on 4 vCPUs (Intel Xeon).", "r²SCAN single point, 2 runs (17 atoms): 9 s (48 k-points, spin-polarised) and 11 s (240 k-points) on 4 vCPUs (AMD EPYC).", "r²SCAN relaxation (17 atoms, 48 k-points, 6 steps): 12 s on 4 vCPUs (AMD EPYC).", "r²SCAN single point with band energies, 2 runs (17 atoms, 75 k-points): 9 s (bands at 16 k-points) and 11 s (bands at 39 k-points) on 4 vCPUs (AMD EPYC).", "Together these used 5.1 vCPU-minutes."]}}